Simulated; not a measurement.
{"formula": "Os2Si3", "space_group": "Pbcn", "property": "point defect", "of": {"defect": "Ga on Si's site", "site": ["Si", "8d", 0.1324, 0.3965, 0.397]}, "method": {"name": "HSE06 supercell at one k-point, with the atoms held where r²SCAN left them after a search in PBEsol, and corrected for its size", "program": "VASP 6.6.1, with our DFT code for the band gap and the permittivities, and pydefect 0.10.1 for the correction"}, "notes": ["This method can miss carriers that trap themselves on low-spin Co in its oxides, so it may miss one on Os here, and a shallow level may in truth be deep.", "Only the nearest neighbours are listed, so longer bonds may be left out.", "A shallow level's depth isn't the hybrid's own, since the model takes its mass and permittivity from the study in r²SCAN.", "The remaining notes are on the crystal's structure and ground state.", "In an intermetallic compound, boride, carbide or silicide of a transition metal, the gap in r²SCAN can be too wide as well as too narrow."], "caution": "Some of these results are doubtful; see the notes after them.", "values": {"host_band_gap_eV": 1.42, "stable_charges": [0, -1], "transition_levels": [{"charges": "0/-1", "above_valence_band_eV": 0.0, "below_conduction_band_eV": 1.42, "kind": "shallow acceptor"}]}, "structure": {"cell": {"a": 11.188, "b": 8.963, "c": 5.591}, "sites": [["Os", "4c", 0, 0.0374, 0.25], ["Os", "4c", 0, 0.577, 0.25], ["Os", "8d", 0.2449, 0.1871, 0.2377], ["Si", "8d", 0.0742, 0.2048, 0.9427], ["Si", "8d", 0.1324, 0.3965, 0.397], ["Si", "8d", 0.1804, 0.0636, 0.5895]], "relaxed_in": "r²SCAN", "starting_structure": "a calculated one from the Materials Project"}, "ground_state": {"method": "r²SCAN", "program": "our DFT code", "energy_above_hull_meV_per_atom": 0, "magnetic_order": "none"}, "notes_on_the_results": {"notes": ["Charges from +1 to −1 were calculated, in a supercell of 80 atoms whose images lie 10.6 Å apart. There, at one mean-value k-point, away from Γ, VASP relaxed ten defect structures with PBEsol, and then, with r²SCAN, the best at each charge that the defect held. A relaxation stops, often at its first step in the second functional, once it is predicted to gain under 4 meV more in the first or 8 meV in the second, and that gain is counted. One that runs out of steps may have up to 50 meV left. The size correction (after Kumagai and Oba) uses a static permittivity of 43 to 65 by axis. Of three sites it is on the one that is lowest at a charge of −1, by 0.13 and 0.18 eV in PBEsol. Its other charges were started only there, and on another site its levels may differ.", "VASP then ran HSE06 on two of the defect's structures and on the perfect cell, with the atoms held. Those are the states that were stable in r²SCAN or might become so, and the hybrid hasn't tested any other charge. The valence-band top is the perfect cell's highest level, moved by r²SCAN's step from its k-point to the true top, and the gap of 1.4 eV is HSE06's by our DFT code. These values leave out spin–orbit coupling, which narrows the ground state's gap by 0.09 eV.", "As the Fermi level rises through the gap, the defect's charge goes from 0 to −1. (0/−1) is shallow: no deeper state of its hole was found, and a hydrogen-like model with a calculated band mass of 0.33 free-electron masses binds it by under 0.01 eV. No positive state was found to be stable in the gap.", "Counting from the valence-band top, the study from r²SCAN's energies, in the same gap, has (0/−1) shallow, under 0.01 eV from the valence-band top by a hydrogen-like model.", "At a charge of −1, it has 4 Os at 2.41 to 2.57 Å and 3 Si at 2.74 to 2.93 Å, where Si had 4 Os at 2.34 to 2.48 Å and 3 Si at 2.73 to 3.02 Å.", "In HSE06 some of the charge is in a band at a charge of 0, so that state is left out.", "These further numbers aren't settled. A state at a charge of 0 isn't counted, since some of the charge is in a band. If it is counted, then by HSE06's own states, at 0 and −1, (0/−1) lies 0.03 eV inside the valence band. The energy of so spread a hole depends on the cell. At its one k-point, the perfect crystal's highest filled level lies 0.22 eV below the valence-band top, and the hole gains up to 0.12 eV by exchange with itself.", "The remaining notes are on the crystal's structure and ground state.", "Learned potentials relaxed some other structures of this formula and put them higher, and DFT didn't calculate them, so one may still be lower."], "on_the_method": {"known_error": "Only two deep acceptors' levels were checked, which were 0.06 and 0.13 eV deeper than measured."}}, "run_times": {"this_property": ["Our DFT code, r²SCAN single point (40 atoms, 16 k-points): 29 s on 4 vCPUs (Intel Xeon).", "Our DFT code, HSE06 single point with band energies (40 atoms, 45 k-points, bands at 2 k-points): 3.7 min on 32 vCPUs (AMD EPYC).", "Our DFT code, r²SCAN single point with band energies (40 atoms, 32 k-points, bands at 4 k-points): 13 s on 16 vCPUs (Intel Xeon).", "Our DFT code, r²SCAN DFPT Γ-point phonons, permittivity and Born charges with their ground state (40 atoms, 54 k-points, 200-point k-mesh for the density and further k-points of its own for the field's response): 5.1 min on 16 vCPUs (AMD EPYC).", "pydefect, finite-size charge corrections, 10 runs: 2 to 3 s each on 4 vCPUs, summing to 23 s.", "Its runs, timed or not, include those on the perfect crystal, and the semilocal search for the defect's structures."]}}